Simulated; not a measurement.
{"molecule": "SiH2F2", "what": "The cross section and rate for the ionisation of difluorosilane by electrons, with its polarisability, in the gas", "formula": "H2F2Si", "about": "Each species is calculated as one molecule in vacuum, in its lowest form found. Molecules are chosen to fill series, and some have never been made.", "series": ["The ions of MH2F2, in the gas", "The ions of SiF2X2, in the gas", "The ions of SiH2X2, in the gas", "The ions of SiHₙF2, in the gas", "The ions of SiH₄₋ₙFₙ, in the gas", "The ions of SiH2Fₙ, in the gas"], "method": {"structure": "The lowest form found of the neutral, a singlet, from starts that the learned potential OrbMol-v2 proposed. It was relaxed in ωB97X-D3(BJ), in PySCF.", "cross_section": "The binary-encounter-Bethe (BEB) model of Kim and Rudd (Phys. Rev. A 50, 3954), a formula with no fitted constant, on the binding and kinetic energies of Hartree–Fock orbitals from PySCF 2.15.1. Those are in def2-TZVP. The level with the largest share (96%) of the orbital that ωB97X-D3(BJ)'s ion lacks is moved to ωB97M-V's vertical ionisation energy, as is any that lies above that, and the others keep Hartree–Fock's energies, which are often too deep. The rates depend strongly on those levels, so they're rougher than the peak. It's the total over all the ions that a collision gives, but leaves out excitation followed by autoionisation. Orbitals of like energies are listed together. Atoms beyond Ne have that basis uncontracted, and SBKJC core potentials, after Huo and Kim (Chem. Phys. Lett. 319, 576). Ionisation from those cores is left out.", "on_G₀W₀'s_levels": "The same sum, on ωB97X-D3(BJ)'s orbitals in that basis, with their binding energies from PySCF's G₀W₀ (density-fitted, by analytic continuation), and with no level moved. Each estimates a band of the photoelectron spectrum, without spin–orbit coupling, though beyond about 20 eV a real band often breaks up into satellites. Levels that DFT puts deeper than 40 eV only keep DFT's energies, and are marked so. A level's make-up is Löwdin's, in the free atoms' orbitals.", "dipole_and_polarisability": "ωB97M-V without its VV10 term, in PySCF, with all electrons in x2c-TZVPPall and diffuse functions. The polarisability is the electronic part alone, from the dipole in small static fields."}, "checks_against_measurements": ["On 13 measured peak cross sections of main-group molecules (etchants, CO2 and halides of Si, Ga, Ge and Sn), BEB on Hartree–Fock's levels is off by a mean of 1.54 Å² (20.6%), and it misses the limits that were set beforehand (20% in values, 50% in their differences, and 85% of those with the right sign). Its mean signed error is -9.8%, and its largest is 3.71 Å². Its differences between related molecules are 38% off, and 10 of the 11 that are clearly not zero have the right sign. On those 13, BEB on G₀W₀'s levels is off by 22.7%, and misses the limits too. On 7 more (alcohols, oxides of nitrogen and C2H2), which are too few to judge, the two are off by 12.5% and 20.6%, or 16.1% and 19.5% with a rough value for SiMe4.", "The rates, and the cross sections away from the peak, aren't checked.", "On 240 measured photoelectron bands up to 20 eV, of 50 small closed-shell molecules with no metal (matched in order), G₀W₀ is off by a mean of 0.24 eV (1.6%) and at most 1.0 eV, which passes the limit of 3% that was set beforehand. On 58 measured first bands of closed shells, many with heavy atoms, G₀W₀ is off by a mean of 0.15 eV (1.3%) and at most 0.5 eV, which passes the limit of 3% that was set beforehand. Radicals' aren't checked.", "On 16 measured polarisabilities (of hydrides, halides, three metallocenes and OsO4), ωB97M-V is off by a mean of 0.31 Å³ (3.6%), which passes the limit of 6% that was set beforehand, as do its trends. Its mean signed error is -2.2%, and its largest is 0.93 Å³. Its differences between related molecules are 11% off, and 23 of the 23 that are clearly not zero have the right sign."], "vertical_ionisation_energy_eV": {"ωB97M-V": 12.82, "PBE0-D3(BJ)": 12.64, "r²SCAN-D4": 12.4, "B2GP-PLYP-D3(BJ)": 12.9, "CCSD(T)": 13.09}, "Hartree–Fock_orbitals_[binding_eV,kinetic_eV,electrons]": [[13.7, 25.2, 2, "moved to the ionisation energy"], [16.3, 38.7, 2], [17.7, 86.1, 2], [18.2, 83.5, 2], [19.1, 70.9, 4], [19.7, 80.0, 2], [22.0, 59.2, 2], [43.7, 102.5, 4], [715.7, 1013.4, 4]], "BEB_cross_section_Å²": {"15 eV": 0.18, "20 eV": 0.797, "30 eV": 2.46, "50 eV": 4.11, "70 eV": 4.73, "100 eV": 4.92, "200 eV": 4.31, "500 eV": 2.75, "1000 eV": 1.73}, "its_peak": {"eV": 98, "Å²": 4.92}, "BEB_rate_coefficient_for_Maxwellian_electrons_m³_per_s": {"kT = 2 eV": {"value": 2.5e-17, "with_the_methods'_highest_and_lowest_ionisation_energies": [2.1e-17, 3.1e-17]}, "kT = 3 eV": {"value": 3.2e-16, "with_the_methods'_highest_and_lowest_ionisation_energies": [2.9e-16, 3.7e-16]}, "kT = 5 eV": {"value": 3.2e-15, "with_the_methods'_highest_and_lowest_ionisation_energies": [3e-15, 3.4e-15]}, "kT = 10 eV": {"value": 2.3e-14, "with_the_methods'_highest_and_lowest_ionisation_energies": [2.3e-14, 2.4e-14]}}, "on_G₀W₀'s_levels": {"G₀W₀_levels_[binding_eV,kinetic_eV,electrons,make-up]": [[13.2, 32.7, 2, "58% H 1s, 21% F 2p"], [15.3, 54.1, 2, "53% F 2p, 31% H 1s"], [15.8, 87.2, 2, "98% F 2p"], [16.2, 84.3, 2, "99% F 2p"], [17.3, 63.8, 4, "74% F 2p"], [17.9, 81.4, 2, "92% F 2p"], [20.2, 52.1, 2, "54% F 2p, 24% Si 3s"], [37.9, 102.8, 4, "86% F 2s"], [674.0, 1012.9, 4, "100% F 1s", "DFT's"]], "BEB_cross_section_Å²": {"15 eV": 0.121, "20 eV": 0.955, "30 eV": 2.79, "50 eV": 4.58, "70 eV": 5.24, "100 eV": 5.44, "200 eV": 4.76, "500 eV": 3.03, "1000 eV": 1.9}, "its_peak": {"eV": 98, "Å²": 5.45}, "BEB_rate_coefficient_for_Maxwellian_electrons_m³_per_s": {"kT = 2 eV": 2.3e-17, "kT = 3 eV": 3.4e-16, "kT = 5 eV": 3.5e-15, "kT = 10 eV": 2.6e-14}, "agreement": "Its first level, at 13.20 eV, is 3% above ωB97M-V's vertical ionisation energy. Its peak is 11% above that on Hartree–Fock's levels, and its rate at kT = 3 eV is 4% above theirs."}, "in_ωB97M-V": {"dipole_moment_D": 1.52, "mean_polarisability_Å³": 3.86}, "atoms_in_ωB97X-D3(BJ)_Å": "Si 0.000 0.000 0.000; H 1.040 -0.846 -0.608; H 0.366 1.420 0.135; F -0.338 -0.574 1.445; F -1.316 -0.101 -0.889", "run_times": ["ωB97X-D3(BJ) relaxations of a neutral species, with its vibrations, and its single points in four functionals and with spin–orbit coupling, and its ions at that structure, its Hartree–Fock orbitals and its dipole in small fields, in PySCF (5 atoms): 60 s on 4 vCPUs (AMD EPYC).", "ωB97X-D3(BJ) single points of a neutral and its cation, with the neutral's Hartree–Fock orbitals and G0W0 levels, in PySCF (5 atoms): 13 s on 4 vCPUs (AMD EPYC)."]}